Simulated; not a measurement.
{"formula": "ZnBeSe2", "space_group": "P-4m2", "property": "band gap under pressure", "method": {"name": "r²SCAN, from cells of slightly less and more volume with the shape and atoms relaxed, at 0 K", "program": "dft", "known_error": "In our tests of r²SCAN on nine mostly stiff crystals without moments, the gap's dE/d ln V was on average 1.0 eV from the measured one and its dE/dP 7 meV per GPa, though a soft crystal's error per GPa can be many times that."}, "notes": ["The remaining notes are on the crystal's structure and ground state.", "The gap in r²SCAN is typically 20 to 30% too narrow, by our tests."], "caution": "Some of these results are doubtful; see the notes after them.", "structure": {"cell": {"a": 3.812, "c": 5.469}, "sites": [["Zn", "1a", 0, 0, 0], ["Be", "1c", 0.5, 0.5, 0.5], ["Se", "2g", 0, 0.5, 0.275]], "relaxed_in": "r²SCAN", "starting_structure": "a calculated one from the Open Quantum Materials Database"}, "values": {"gap_slope_with_pressure_meV_per_GPa": null, "gap_slope_with_log_volume_eV": null, "least_direct_gap_slope_with_log_volume_eV": -5.08, "hydrostatic_bulk_modulus_GPa": 72.0}, "ground_state": {"method": "r²SCAN", "program": "dft", "energy_above_hull_meV_per_atom": 27, "band_gap_eV": 3.01, "magnetic_order": "none"}, "notes_on_the_results": {"notes": ["With 2% less and more volume (steps of 0.02 in ln V), and the shape and atoms relaxed, the pressure changes by +1.50 and −1.38 GPa, which is a bulk modulus of 72.0 GPa. Each 1% of volume changes a by 0.35% and c by 0.30%.", "The r²SCAN gap changes by +67 meV when squeezed and by −101 meV when stretched. Those make no single slope, as the bottom of the conduction bands moves to another k-point when squeezed. The squeezed side alone gives a dE/d ln V of −3.33 eV and the stretched side −5.05, and neither counts as a result.", "The least direct gap changes by +102 meV when squeezed and by −101 meV when stretched, so its dE/d ln V is −5.08 eV and its dE/dP is 70.5 meV per GPa."]}, "run_times": {"this_property": ["r²SCAN relaxation in a fixed cell, 5 runs (4 atoms, 490 k-points): from 9 s (1 step) to 14 s (2 steps) on 4 vCPUs (AMD EPYC), summing to 54 s.", "r²SCAN single point with band energies, 3 runs (4 atoms): from 6 s (108 k-points, bands at 39 k-points) to 7 s (100 k-points, bands at 45 k-points) on 4 vCPUs (AMD EPYC), summing to 19 s.", "Together these used 4.9 vCPU-minutes."]}}